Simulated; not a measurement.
{"formula": "K3Ag3HgCl8", "space_group": "R-3m", "property": "orbital make-up of the electronic states", "method": {"name": "r²SCAN+rVV10, with Löwdin's projections of the states", "program": "our DFT code", "known_error": "In our tests on 61 crystals, our DFT code and VASP agreed within 0.05 eV on a centre and 1 point on a share nine times in ten, but another choice of orbitals often changes a share by 10 to 60% of itself, and typically moves a centre by 0.1 eV, or by 0.3 for an early metal's d and 0.7 for a metal's p."}, "notes": ["Our DFT code projects the states on free atoms' orbitals, made orthogonal by Löwdin's method, and our own script averages over energy, so counts and shares are approximate.", "A shell's centre is the mean energy of the middle 80% of its filled states, over all its element's atoms, and its marks are the means around their 10% and 90% points. Its count includes its share of the bonds, so a formally empty shell has one too.", "Energies are from the valence-band top, and states are counted down to −12 eV, or −17 for K 3p, Hg 5d and Cl 3p. A shell may have gaps between its marks, so its centre is a mean and needn't be a level. Weight in a distant band can pull a mark far out, and the centre too.", "The shares of the highest filled and the lowest empty state are means over any states that are degenerate with them. Those within 0.3 eV can differ, since a flatter band nearby can outweigh that state.", "These states are calculated without spin–orbit coupling, which would split Hg 5d.", "The remaining notes are on the crystal's structure and ground state.", "r²SCAN+rVV10 puts Cu's and Ag's filled d levels too high, so such a compound's gap is typically 1 to 2 eV too narrow, and can close."], "caution": "Some of these results are doubtful; see the notes after them.", "values": {"filled_shells": {"K 3p": {"electrons_per_atom": 6.0, "centre_eV": -12.42, "lower_mark_eV": -12.5, "upper_mark_eV": -12.3}, "Ag 4d": {"electrons_per_atom": 9.9, "centre_eV": -1.43, "lower_mark_eV": -3.1, "upper_mark_eV": -0.2}, "Hg 5d": {"electrons_per_atom": 10.0, "centre_eV": -5.86, "lower_mark_eV": -6.1, "upper_mark_eV": -4.2}, "Cl 3p": {"electrons_per_atom": 5.7, "centre_eV": -2.46, "lower_mark_eV": -3.7, "upper_mark_eV": -0.6}}, "shares_within_0.3_eV_of_the_valence_band_top_percent": {"Ag 4d": 56, "Cl 3p": 42, "the rest": 2}, "shares_within_0.3_eV_of_the_conduction_band_bottom_percent": {"Cl 3p": 30, "Ag 4d": 1, "the rest": 69}, "shares_of_the_highest_filled_state_percent": {"Ag 4d": 51, "Cl 3p": 48, "the rest": 1}, "shares_of_the_lowest_empty_state_percent": {"Cl 3p": 25, "Ag 4d": 1, "the rest": 73}}, "structure": {"cell": {"a": 8.08, "c": 20.839}, "sites": [["K", "9d", 0.5, 0, 0.5], ["Ag", "9e", 0.5, 0, 0], ["Hg", "3a", 0, 0, 0], ["Cl", "6c", 0, 0, 0.2613], ["Cl", "18h", 0.1628, 0.8372, 0.0699]], "relaxed_in": "r²SCAN+rVV10", "starting_structure": "a calculated one from the Alexandria database"}, "ground_state": {"method": "r²SCAN+rVV10", "program": "our DFT code", "energy_above_hull_meV_per_atom": 40, "magnetic_order": "none"}, "notes_on_the_results": {"notes": ["The highest energy at which K 3p holds most of the states is −12.23 eV, and the next band begins 6.15 eV above that.", "The rest of the states lies in shells that aren't named, such as most elements' outer s, or in no orbital, as between the atoms. At the conduction-band bottom it is so large that the named shells are a poor description. Most metals' empty p shells aren't projected on, so their neighbours' counts and shares take in part of that weight.", "The remaining notes are on the crystal's structure and ground state.", "The crystal's relaxation began in space group C2/m with 15 atoms in the primitive cell, and ended within 0.03 Å of the higher symmetry of space group R-3m."]}, "run_times": {"this_property": ["Our DFT code, r²SCAN+rVV10 single point with density of states (15 atoms, 100 k-points, 800-point k-mesh for the density of states): 36 s on 16 vCPUs (AMD EPYC)."]}}